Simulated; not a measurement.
{"series": "A film of a polar (Pca2₁) fluorite-type crystal (001), 8 cation planes thick, at the polar bulk's lattice, between C-ended TiC(111) electrodes", "what_changes": "the film", "about": "These values are gathered from the members' own records, and the series may have further members that aren't given here. A pair of members is compared in the methods that have both. The methods disagree on it if two put it in opposite orders, each by more than any stated margin, and it's otherwise too close to tell if one is within that margin. Signs are counted likewise. A percentage is null where the mean size is within the margin. Agreement between methods doesn't show that they're right.", "quantities": [{"quantity": "the electron barrier at the top electrode, with the polarisation pointing towards it, with HSE06's band edges, in eV", "methods_and_checks": ["Each is a shorted, periodic stack at 0 K, relaxed in r²SCAN+rVV10 in VASP from one domain, with interfaces that the learned potential PET-MAD proposed. The other methods are single points on that structure. The electrodes are strained onto the film, by amounts and in cells that can differ between members. An alloy is one ordered arrangement. A stack with an electrode of pure Fe, Co or Ni has collinear spin, and any other has no spin, even if it's magnetic. A barrier is the distance from the Fermi level to the film's band edge, extrapolated to its outermost cations along the straight line of the electrostatic potential at its middle's atoms, whose slope is the field. In a polar (001) fluorite that line is fitted with a tail from each face, which falls to 31% a plane, so its field is the one that the middle would have without the faces' distortions. The values with HSE06's edges are r²SCAN+rVV10's, moved by HSE06's shift of the edge in the film's bulk, so for one bulk their changes are r²SCAN+rVV10's own. These ideal interfaces miss our marks against measured ones, which are rough, oxidised and full of defects. Our 52 barriers with HSE06's edges are a mean of 0.6 eV (28%) off, counting three that we couldn't calculate as wholly wrong, and their changes between electrodes 0.47 eV (94%), with 71% of signs right. In GaN the Fermi level always came out too near the valence band, by up to 1.2 eV. In our own tests, HSE06 in the whole stack differed from its edges alone by a mean of 0.15 eV, and by up to 0.7 (25%). An electrode twice as thick moved two stacks' barriers by up to 0.07 eV (3%), and Quantum ESPRESSO matched VASP's PBEsol barriers to a mean of 0.01 eV (under 1%). Faces of nearly the same energy can have very different barriers, and the search can miss a lower one. Between HfO₂, Hf₀.₅Zr₀.₅O₂ and ZrO₂ on one electrode, beyond the usual shift between those films, 30% of the barriers differed by over 0.25 eV (14% of their mean), and the worst by 2.5 eV, which can reverse the change on switching. So such a difference may come from the face that was found, and not from the film or electrode."], "members": [{"member": "HfO₂", "note": "Its cell has 79 Å², with an electrode strained by up to 2%. The film is reconstructed at the face that the polarisation points towards, which can move a barrier by several tenths of an eV. It has doubts on a distorted electrode. ", "HSE06's edges on r²SCAN+rVV10's line-up": 3.41}, {"member": "Hf₀.₅Zr₀.₅O₂", "note": "Its cell has 79 Å², with an electrode strained by up to 1%. The film is reconstructed at the face that the polarisation points towards, which can move a barrier by several tenths of an eV. It has doubts on a distorted electrode. ", "HSE06's edges on r²SCAN+rVV10's line-up": 2.81}]}, {"quantity": "the electron barrier at the top electrode, with the polarisation pointing towards it, in eV", "methods_and_checks": ["Each is a shorted, periodic stack at 0 K, relaxed in r²SCAN+rVV10 in VASP from one domain, with interfaces that the learned potential PET-MAD proposed. The other methods are single points on that structure. The electrodes are strained onto the film, by amounts and in cells that can differ between members. An alloy is one ordered arrangement. A stack with an electrode of pure Fe, Co or Ni has collinear spin, and any other has no spin, even if it's magnetic. A barrier is the distance from the Fermi level to the film's band edge, extrapolated to its outermost cations along the straight line of the electrostatic potential at its middle's atoms, whose slope is the field. In a polar (001) fluorite that line is fitted with a tail from each face, which falls to 31% a plane, so its field is the one that the middle would have without the faces' distortions. These ideal interfaces miss our marks against measured ones, which are rough, oxidised and full of defects. Our 52 barriers with HSE06's edges are a mean of 0.6 eV (28%) off, counting three that we couldn't calculate as wholly wrong, and their changes between electrodes 0.47 eV (94%), with 71% of signs right. In GaN the Fermi level always came out too near the valence band, by up to 1.2 eV. In our own tests, HSE06 in the whole stack differed from its edges alone by a mean of 0.15 eV, and by up to 0.7 (25%). An electrode twice as thick moved two stacks' barriers by up to 0.07 eV (3%), and Quantum ESPRESSO matched VASP's PBEsol barriers to a mean of 0.01 eV (under 1%). Faces of nearly the same energy can have very different barriers, and the search can miss a lower one. Between HfO₂, Hf₀.₅Zr₀.₅O₂ and ZrO₂ on one electrode, beyond the usual shift between those films, 30% of the barriers differed by over 0.25 eV (14% of their mean), and the worst by 2.5 eV, which can reverse the change on switching. So such a difference may come from the face that was found, and not from the film or electrode."], "members": [{"member": "HfO₂", "note": "Its cell has 79 Å², with an electrode strained by up to 2%. The film is reconstructed at the face that the polarisation points towards, which can move a barrier by several tenths of an eV. It has doubts on a distorted electrode. ", "r²SCAN+rVV10": 2.99, "PBEsol": 2.69, "LDA": 2.6, "RPBE": 2.84, "TASK": 3.57}, {"member": "Hf₀.₅Zr₀.₅O₂", "note": "Its cell has 79 Å², with an electrode strained by up to 1%. The film is reconstructed at the face that the polarisation points towards, which can move a barrier by several tenths of an eV. It has doubts on a distorted electrode. ", "r²SCAN+rVV10": 2.39, "PBEsol": 2.13, "LDA": 2.08, "RPBE": 2.21, "TASK": 2.8}], "agreement": {"margin": 0.05, "all methods": {"on_each_member's_sign": {"agree": 2, "disagree": 0}, "on_each_pair's_order": {"agree": 1, "disagree": 0}}, "PBEsol against r²SCAN+rVV10": {"on_each_member's_sign": {"agree": 2, "disagree": 0}, "on_each_pair's_order": {"agree": 1, "disagree": 0}, "mean_difference": -0.28, "mean_absolute_difference_as_percent_of_the_mean_size": 10.4, "mean_absolute_difference_in_changes_between_members_as_percent_of_their_mean_size": 6.7}, "LDA against r²SCAN+rVV10": {"on_each_member's_sign": {"agree": 2, "disagree": 0}, "on_each_pair's_order": {"agree": 1, "disagree": 0}, "mean_difference": -0.35, "mean_absolute_difference_as_percent_of_the_mean_size": 13.0, "mean_absolute_difference_in_changes_between_members_as_percent_of_their_mean_size": 13.3}, "RPBE against r²SCAN+rVV10": {"on_each_member's_sign": {"agree": 2, "disagree": 0}, "on_each_pair's_order": {"agree": 1, "disagree": 0}, "mean_difference": -0.165, "mean_absolute_difference_as_percent_of_the_mean_size": 6.1, "mean_absolute_difference_in_changes_between_members_as_percent_of_their_mean_size": 5.0}, "TASK against r²SCAN+rVV10": {"on_each_member's_sign": {"agree": 2, "disagree": 0}, "on_each_pair's_order": {"agree": 1, "disagree": 0}, "mean_difference": 0.495, "mean_absolute_difference_as_percent_of_the_mean_size": 18.4, "mean_absolute_difference_in_changes_between_members_as_percent_of_their_mean_size": 28.3}}}, {"quantity": "the electron barrier at the top electrode, with the polarisation pointing away from it, with HSE06's band edges, in eV"}, {"quantity": "the electron barrier at the top electrode, with the polarisation pointing away from it, in eV"}, {"quantity": "the upward polarisation in the film's middle, as a share of the bulk's at the same strain, after relaxing from the upward state", "methods_and_checks": ["Each is a shorted, periodic stack at 0 K, relaxed in r²SCAN+rVV10 in VASP from one domain, with interfaces that the learned potential PET-MAD proposed. The other methods are single points on that structure. The electrodes are strained onto the film, by amounts and in cells that can differ between members. An alloy is one ordered arrangement. A stack with an electrode of pure Fe, Co or Ni has collinear spin, and any other has no spin, even if it's magnetic. The barriers' changes on switching also miss our mark. Eight are a mean of 0.7 eV (130%) from measured ones, which is worse than guessing no change. SrRuO₃'s screening length on BaTiO₃ is 2.1 and 3.4 times two measured ones. An electrode twice as thick moved two stacks' changes by 0.05 eV (14 and 10%). Faces of nearly the same energy can have very different barriers, and the search can miss a lower one. Between HfO₂, Hf₀.₅Zr₀.₅O₂ and ZrO₂ on one electrode, beyond the usual shift between those films, 30% of the barriers differed by over 0.25 eV (14% of their mean), and the worst by 2.5 eV, which can reverse the change on switching. So such a difference may come from the face that was found, and not from the film or electrode."], "members": [{"member": "HfO₂", "note": "Its cell has 79 Å², with an electrode strained by up to 2%. The film is reconstructed at the face that the polarisation points towards, which can move a barrier by several tenths of an eV. It has doubts on a distorted electrode. ", "r²SCAN+rVV10": 1.21}, {"member": "Hf₀.₅Zr₀.₅O₂", "note": "Its cell has 79 Å², with an electrode strained by up to 1%. The film is reconstructed at the face that the polarisation points towards, which can move a barrier by several tenths of an eV. It has doubts on a distorted electrode. ", "r²SCAN+rVV10": 1.08}, {"member": "ZrO₂", "note": "Its cell has 80 Å², with an electrode strained by up to 1%. Polarised upwards: Its middle is no longer one crystal: its layers differ, or its cells side by side do, as in domains. So no barrier or polarisation is given. The film is reconstructed at both faces, which can move a barrier by several tenths of an eV. It has doubts on a distorted electrode. "}]}, {"quantity": "the top electrode's electron barrier with the polarisation pointing away from it, less that with it pointing towards it, in eV"}, {"quantity": "the top electrode's effective screening length, in Å"}, {"quantity": "the field along the polarisation, in MV/cm"}]}